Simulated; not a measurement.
{"property": "adsorption energy", "adsorbate": "NF3", "adsorbate_name": "nitrogen trifluoride", "adsorbate_formula": "F3N", "surface": "bare θ-TaN(0001), ending in Ta", "series": ["Adsorption of fluorinating gases on bare θ-TaN(0001), ending in Ta, changing the gas", "Adsorption of the compounds MF3 on bare θ-TaN(0001), ending in Ta, changing the central atom M"], "definition": "The energy of the slab with one adsorbate, less those of the relaxed clean slab and the free adsorbate, so that a negative one means binding. It has no zero-point, thermal or spin–orbit term.", "method": "Plane-wave PAW DFT, with a dipole correction and Gaussian smearing of 0.2 eV, extrapolated to none. r²SCAN+rVV10 relaxed the slabs at a cutoff of 570 eV with a shifted 2×2 mesh, and their energies are single points with a shifted 3×3 mesh. rev-vdW-DF2 and vdW-DF2 each relaxed the lowest structure and its references again, with no search of its own (so a looser form may be lower in it) and with the slab scaled to its own lattice, at 510 eV (570 for vdW-DF2). The free adsorbate is in a box, at Γ with 0.01 eV of smearing. The DFT code's cutoffs are the middle of a smooth edge, and its single points have its search for lower electronic states. The slab's runs have no spin.", "slab": "The slab was cut from the bulk crystal, with 7 atomic layers, and Ta outermost on both sides. The lowest 3 are held at the bulk's places. Its cell has 48 Ta and 36 N, and one adsorbate on one side, which is 1.12 per nm².", "search": "The learned potential PET-MAD with D3 and another learned potential proposed poses from 208 starts and 48 further moves. DFT took a few steps in 11 trials, and went on to relax 5. The search was for the whole molecule, and didn't look for its reactions, whose products may lie much lower. Starts were put in contact, so a barrier may lie between the gas and a structure here.", "known_errors": "Against 5 measured energies of small molecules on RuO₂, IrO₂ and TiN, r²SCAN+rVV10 failed our check. It missed them by 0.47 eV on average (41% of their mean), mostly binding too strongly. The other methods' errors in the energies were 31% in rev-vdW-DF2, 17% in vdW-DF2 and 36% in RPBE. None of those adsorbates had F. Against the RPA on its own structures, on Cu, Ru, Mo and TiN, r²SCAN+rVV10 bound molecules more strongly by 0.42 eV on average (44%, in 38 cases), and atoms and radicals by 0.45 eV (12%, in 17). rev-vdW-DF2 did so by 21% and 13%. In 70 random cases, two searches that were at least as thorough as this one differed by over 0.05 eV in five (by up to 1.2 eV, or about 50%), and in a sixth only one of them found a minimum with the molecule whole. So a lower structure is missed in a few per cent or more. In 25 cases, 1.3 to 2 times the area moved the energy by 0.02 eV on average (1%), and 0.19 at most. On ten metallic faces two more held layers moved CO's and O's energies by 0.06 eV on average (2%), and by 0.13 at most.", "notes": ["θ-TaN has the structure of WC, and isn't the usual hexagonal phase, ε. Barrier films are mostly cubic or amorphous.", "The energies here count from a higher, metastable form."], "adsorption_energy_eV": {"r²SCAN+rVV10": -0.55, "rev-vdW-DF2": null, "vdW-DF2": null}, "why_null": {"rev-vdW-DF2": "It didn't keep this form in that functional. It is split into FN (bonded to the surface's Ta) and 2 × F (bonded to the surface's Ta). Within the adsorbate 2 F–N bonds opened.", "vdW-DF2": "It didn't keep this form in that functional. It is split into N (bonded to the surface's Ta) and 3 × F (bonded to the surface's Ta). Within the adsorbate 3 F–N bonds opened."}, "lower_product_from_another_start": {"about": "So in r²SCAN+rVV10 the whole adsorbate is at best metastable. The barrier to this wasn't calculated and may be high, and other products may lie lower.", "binding": "It is split into N (bonded to the surface's Ta) and 3 × F (bonded to the surface's Ta). Within the adsorbate 3 F–N bonds opened.", "energy_from_the_same_zero_eV": {"r²SCAN+rVV10": -16.78, "rev-vdW-DF2": -15.47, "vdW-DF2": -15.77}}, "log10_of_the_desorption_rate_per_s": {"about": "Only an estimate, which takes the binding energy for the barrier. Its prefactor of 1e16 per second is assumed, and could be off by two or three powers of ten. Each 0.1 eV of error in the energy is about another, and r²SCAN+rVV10 mostly binds too strongly, so the true rate is probably higher. A reaction may come first.", "150 °C": {"r²SCAN+rVV10": 9}, "300 °C": {"r²SCAN+rVV10": 11}}, "in_r²SCAN+rVV10": {"geometry": {"about": "A bond here is a distance within 0.4 Å of the sum of two covalent radii, or 0.3 Å with H.", "binding": "Its N is bonded to 1 Ta of the surface.", "bonds_to_the_surface": {"adsorbate N (which had bonds to 3 F) to surface Ta (which had 3 N among its neighbours)": {"ang": [2.33], "bond_index_ICOBI": [0.36]}}, "height_of_its_lowest_N_over_the_outermost_Ta_ang": 2.38, "its_most_changed_bonds_free_and_adsorbed_ang": {"F–N": [[1.381, 1.397], [1.381, 1.394], [1.381, 1.394]]}, "angles_free_and_adsorbed_deg": {"at its bonded N": [[101.6, 101.6, 101.6], [100.5, 100.5, 100.6]]}, "largest_move_in_the_slab_but_for_H_ang": {"Ta": 0.05}, "shortest_distance_to_its_periodic_images_ang": 8.35}, "parts_of_the_energy_eV": {"straining_the_slab": 0.04, "straining_the_adsorbate": 0.02, "joining_the_two_in_those_shapes": -0.61}, "rVV10's_term_within_the_whole_eV": -0.24, "bader_charges_e": {"net_on_the_adsorbate's_atoms": -0.22, "at_its_closest_bonds_before_and_after": {"adsorbate N (which had bonds to 3 F)": [0.88, 0.66], "surface Ta (which had 3 N among its neighbours)": [0.79, 0.88]}}, "dipole_of_the_free_adsorbate_debye": 0.22, "work_function_clean_and_covered_eV": [5.23, 4.96], "d_band_centre_of_the_clean_site_from_the_fermi_level_eV": {"Ta": 1.42}, "vibrations": {"about": "Harmonic and unscaled. The slab is fixed. Modes against the surface are rough, and those under 100 cm⁻¹ aren't listed.", "free_per_cm": [1048, 856, 853, 647, 484, 484], "adsorbed_per_cm": [777, 655, 648, 641, 478, 476, 200, 198, 128], "change_of_zero_point_energy_on_adsorption_eV": 0.0}, "structure": {"about": "In Å, from the slab's nearest atom, with z along the outward normal.", "cell_ang": [[10.15, 0.0, 0.0], [-5.075, 8.79, 0.0], [0.0, 0.0, 26.0]], "adsorbate": ["N -0.01 -0.02 2.33", "F -0.63 1.05 2.97", "F -0.64 -1.10 2.96", "F 1.22 -0.04 2.97"], "nearest_atoms_of_the_slab": ["Ta 0.00 0.00 0.00", "Ta -2.56 -1.47 -0.06", "Ta 0.01 -2.95 -0.06", "Ta 2.55 -1.48 -0.06", "Ta -2.56 1.47 -0.06", "Ta 0.00 2.94 -0.06", "Ta 2.55 1.48 -0.06", "N -1.69 0.00 -1.51", "N 0.84 -1.46 -1.51", "N 0.84 1.46 -1.51"]}}, "orbital_levels_from_the_vacuum_eV": {"about": "An empty level within 1.2 eV of the vacuum is left out.", "r²SCAN+rVV10": {"free_adsorbate": {"highest_filled": -9.03}}}, "runs_below": "They are those on the slab with its adsorbate, and any that ran out of memory. The references' had like inputs, and are left out with their warnings. The first steps were stopped after six on purpose, which the DFT code can call a failure.", "run_times": ["relaxations with a learned potential, and not DFT (88 atoms): 15 s on one shared H100.", "search for poses with the learned potential PET-MAD-S 1.6.0 and D3 (88 atoms): 750 s on 16 vCPUs (Intel Xeon).", "r²SCAN+rVV10 first steps from several poses in the DFT code, 4 runs (88 atoms): 441 to 2,711 s each on 8 vCPUs (Intel Xeon).", "r²SCAN+rVV10 relaxation, 3 runs (88 atoms): 275 to 731 s each on 8 vCPUs (AMD EPYC, Intel Xeon).", "r²SCAN+rVV10 forces at displaced structures, for vibrations, in the DFT code (88 atoms): 2,295 s on 8 vCPUs (AMD EPYC).", "run in the DFT code that needed more memory, 2 runs: 405 to 1,048 s each on 8 vCPUs (AMD EPYC, Intel Xeon).", "r²SCAN+rVV10 single point (88 atoms): 415 s on 16 vCPUs (AMD EPYC).", "r²SCAN+rVV10 single point (88 atoms): 573 s on 8 vCPUs (Intel Xeon).", "rev-vdW-DF2 relaxation, 2 runs (88 atoms): 258 to 834 s each on 8 vCPUs (Intel Xeon).", "rev-vdW-DF2 single point, 2 runs (88 atoms): 190 to 387 s each on 8 vCPUs (Intel Xeon).", "vdW-DF2 relaxation, 2 runs (88 atoms): 196 to 2,114 s each on 8 vCPUs (Intel Xeon).", "vdW-DF2 single point, 2 runs (88 atoms): 150 to 163 s each on 8 vCPUs (AMD EPYC)."]}